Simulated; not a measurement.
{"formula": "Fe2WO6", "space_group": "Pnnm", "property": "magnetic ordering temperature, exchange couplings and magnons", "method": {"name": "r²SCAN linear response, with a classical Monte Carlo", "program": "The DFT code and UppASD 6.0.2"}, "notes": ["The spins are turned slightly, with all the electrons free to relax, and the energy is mapped on E = −Σ J e·e over pairs of unit vectors, so a positive J favours parallel spins.", "The magnons are from linear spin-wave theory without anisotropy.", "The response leaves out the U with which the crystal was relaxed.", "The Curie–Weiss temperature is much rougher than an ordering temperature, and can have the wrong sign where couplings compete.", "A coupling's neighbours are the number of such pairs that an atom of its first site has, on average.", "With the same couplings, quantum spins S would have mean-field and Curie–Weiss temperatures (S + 1)/S times as large as these classical ones.", "The values leave out spin–orbit coupling.", "The remaining notes are on the crystal's structure and ground state.", "In our tests on oxides, the gap in r²SCAN with a U missed measured ones by 0.5 eV on average, and was about as often too wide as too narrow.", "r²SCAN+U can choose the wrong magnetic order, or give one to a crystal that really has none."], "values": {"neel_temperature_K": 387, "mean_field_temperature_K": 576, "curie_weiss_temperature_K": -596, "model_keeps_the_order": true, "magnon_bandwidth_meV": 63, "fastest_magnon_speed_km_per_s": 24, "slowest_magnon_speed_km_per_s": 14, "mean_spins_with_what_they_induce_μB": {"Fe": 4.83}, "chief_couplings": [{"pair": "Fe–Fe", "distance_Å": 3.27, "neighbours": 1, "spins": "opposed", "J_meV": -8.1}, {"pair": "Fe–Fe", "distance_Å": 3.61, "neighbours": 4, "spins": "opposed", "J_meV": -32.9}, {"pair": "Fe–Fe", "distance_Å": 5.1, "neighbours": 2, "spins": "parallel", "J_meV": 1.2}, {"pair": "Fe–Fe", "distance_Å": 5.23, "neighbours": 1, "spins": "opposed", "J_meV": -3.2}, {"pair": "Fe–Fe", "distance_Å": 6.06, "neighbours": 2, "spins": "opposed", "J_meV": -1.9}, {"pair": "Fe–Fe", "distance_Å": 7.04, "neighbours": 2, "spins": "opposed", "J_meV": -2.0}]}, "structure": {"cell": {"a": 4.711, "b": 5.101, "c": 8.497}, "sites": [["Fe", "4e", 0, 0, 0.1923], ["W", "2c", 0, 0.5, 0], ["O", "4g", 0.1972, 0.1796, 0], ["O", "8h", 0.2298, 0.6577, 0.1639]], "relaxed_in": "r²SCAN+U (U = 2.5 eV on Fe and 3 eV on W)", "starting_structure": "a calculated one from the Alexandria database"}, "ground_state": {"method": "r²SCAN+U", "program": "dft", "energy_above_hull_meV_per_atom": 78, "magnetic_order": "antiferromagnetic"}, "notes_on_the_results": {"notes": ["In this calculation it is an insulator.", "All of one atom's couplings add up to: Fe +149 meV. In such a sum each counts as positive where it favours this order. The model fades them out between 7 and 14 Å, and each sum is of the faded ones, though the chief couplings are given whole. In the model, parallel spins lie 151 meV per spin above this order, with the structure held.", "In the model this order is stable against every small turn, so no spiral, canting or other order lies lower.", "The response is on a k-mesh of 108 points, with a smearing of 0.05 eV.", "For Cr, Mn, Fe and Ni, r²SCAN's couplings are usually too strong (judging by Alaei et al., arXiv:2504.15764). Classical spins order too low, which partly hides that in the temperature.", "The remaining notes are on the crystal's structure and ground state.", "Another structure of this formula, a measured one (COD 2310464) in space group Pbcn, lies 68 meV per atom below the crystal."]}, "run_times": {"this_property": ["r²SCAN single point (18 atoms, 72 k-points, spin-polarised, light settings): 27 s on 4 vCPUs (Intel Xeon).", "r²SCAN single point with exchange couplings (18 atoms, 108 k-points, spin-polarised): 12 min on 16 vCPUs (Intel Xeon).", "UppASD, classical Heisenberg Monte Carlo temperature scan with the model's ground state and spin waves (4 spins and 436 couplings per cell, supercells of some thousands of spins): 1.8 min on 2 vCPUs (AMD EPYC).", "Together these used 3.4 vCPU-hours."]}}